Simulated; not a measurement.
{"formula": "Nb7Zn6", "space_group": "R-3m", "property": "relaxed structure and formation energy", "method": {"name": "r²SCAN", "program": "dft", "known_error": "On alloys and other crystals with few anions or none in our tests, it missed measured formation enthalpies by 0.05 eV per atom and volumes by 1.5% on average. Its competing phases and elements may have used any of our builds. Put on one zero, their energies agreed within 0.13 meV per atom in nine of ten, but about one magnetic run in fifty ended in another state."}, "notes": ["A learned potential took the relaxation's first steps, and DFT finished it. No distortion of lower symmetry was looked for, except any that an order of spins or orbitals brings, so the crystal may be unstable against one.", "The hull is built from a list of measured and predicted phases of these elements, in the same method. Most of those were relaxed by a learned potential and then loosely by DFT, which in a few left the potential's cell as it was.", "In our tests the cohesive energies of 22 transition metals missed by 0.4 eV per atom on average, and a compound carries its elements' errors in proportion.", "The states at the Fermi level are averaged over about 0.1 eV.", "A label such as Nb1 counts that element's sites, in the structure's order.", "The formation energy is relative to bcc Nb and hcp Zn.", "Our list of phases has no other structure of this formula, so none was compared."], "structure": {"cell": {"a": 5.075, "c": 27.883}, "sites": [["Nb", "3a", 0, 0, 0], ["Nb", "6c", 0, 0, 0.1675], ["Nb", "6c", 0, 0, 0.3487], ["Nb", "6c", 0, 0, 0.4562], ["Zn", "18h", 0.1638, 0.8362, 0.7456]], "relaxed_in": "r²SCAN", "before_relaxation": {"source": "a calculated one from the Open Quantum Materials Database", "space_group": "R-3m", "cell": {"a": 5.095, "c": 28.053}, "sites": [["Nb", "3a", 0, 0, 0], ["Nb", "6c", 0, 0, 0.1675], ["Nb", "6c", 0, 0, 0.3485], ["Nb", "6c", 0, 0, 0.4559], ["Zn", "18h", 0.1639, 0.8361, 0.7457]]}}, "values": {"formation_energy_eV_per_atom": -0.13, "energy_above_hull_meV_per_atom": 45, "cohesive_energy_eV_per_atom": 4.27, "band_gap_eV": 0.0, "states_at_fermi_level_per_eV_per_atom": 0.39, "unenhanced_sommerfeld_coefficient_mJ_per_K2_per_mol_of_atoms": 0.93, "density_g_per_cm3": 8.35, "volume_Å3_per_atom": 15.95, "magnetic_order": "none", "dimensions_of_bonding": 3, "is_polar": false, "nearest_neighbours_Å": {"Nb–Nb": 2.45, "Zn–Zn": 2.49, "Nb–Zn": 2.66}, "neighbours": {"Nb1": "6 Zn at 2.66 Å and 6 Nb at 2.96 Å [icosahedron]", "Nb2": "6 Zn (3 at 2.82 and 3 at 2.88 Å) and 9 Nb (3 at 2.93, 3 at 3.17 and 3 at 3.18 Å)", "Nb3": "7 Nb (3 at 2.96, 1 at 3.00 and 3 at 3.05 Å) and 9 Zn (3 at 3.00 and 6 at 3.10 Å)", "Nb4": "8 Nb (1 at 2.45 and 7 at 3.00 to 3.18 Å) and 6 Zn at 2.82 Å", "Zn": "4 Zn (2 at 2.49 and 2 at 2.58 Å) and 8 Nb at 2.66 to 3.10 Å [icosahedron]"}, "lowest_mixture_of_other_formulas": [{"formula": "Nb6Zn7", "space_group": "R-3m", "share_of_atoms": 0.857, "formation_energy_eV_per_atom": -0.204, "structure_is_from": "the Materials Project"}, {"formula": "Nb", "share_of_atoms": 0.143}], "energy_above_that_mixture_meV_per_atom": 45}, "notes_on_the_results": {"notes": ["The relaxed crystal is itself among the listed phases, one from OQMD.", "No lower state came from starting with parallel or opposed spins."]}, "run_times": {"relaxation_and_ground_state": ["The learned potential PET-MAD, first guess at the structure, which DFT may not use (13 atoms): 9 s on 4 vCPUs (Intel Xeon).", "r²SCAN single point, 12 runs (13 atoms): from 9 s (196 k-points, light settings) to 28 s (196 k-points, spin-polarised, light settings) on 4 vCPUs (AMD EPYC), summing to 4.0 min.", "r²SCAN relaxation (13 atoms, 242 k-points, 5 steps): 13 s on 16 vCPUs (AMD EPYC).", "r²SCAN single point with band energies (13 atoms, 256 k-points, bands at 150 k-points): 13 s on 16 vCPUs (AMD EPYC).", "Together these used 23 vCPU-minutes."]}}